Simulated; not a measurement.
{"formula": "La2MgGaSe5", "space_group": "Cmc2_1", "property": "electric field gradients and quadrupole couplings", "method": {"name": "r²SCAN+rVV10", "program": "dft", "known_error": "In our tests on 74 crystals, 83 quadrupole couplings of various elements lay typically 10% from the measured ones, and within 25% four times in five, though small ones can be far off."}, "notes": ["The gradients are for atoms at rest. Vzz is the tensor's principal value of largest size. A coupling is the size of eQVzz/h, for the isotope's tabulated quadrupole moment Q (Stone, IAEA, INDC(NDS)-0833, 2021). A site's number counts its element's sites in the structure's order."], "caution": "Some of these results are doubtful; see the notes after them.", "structure": {"cell": {"a": 4.178, "b": 17.536, "c": 12.057}, "sites": [["La", "4a", 0, 0.1183, 0], ["La", "4a", 0, 0.1312, 0.3701], ["Mg", "4a", 0, 0.2057, 0.665], ["Ga", "4a", 0, 0.442, 0.2317], ["Se", "4a", 0, 0.0459, 0.6323], ["Se", "4a", 0, 0.291, 0.0172], ["Se", "4a", 0, 0.3128, 0.3198], ["Se", "4a", 0, 0.3557, 0.6817], ["Se", "4a", 0, 0.497, 0.9108]], "relaxed_in": "r²SCAN+rVV10", "starting_structure": "a calculated one from the Alexandria database"}, "values": {"sites": {"La1": {"Vzz_1e21_V_per_m2": 4.34, "asymmetry": 0.24, "isotope": "139La", "quadrupole_coupling_size_MHz": 21.6, "highest_NQR_line_MHz": 4.61}, "La2": {"Vzz_1e21_V_per_m2": -8.74, "asymmetry": 0.39, "isotope": "139La", "quadrupole_coupling_size_MHz": 43.5, "highest_NQR_line_MHz": 9.18}, "Mg": {"Vzz_1e21_V_per_m2": -0.44, "asymmetry": 0.97, "isotope": "25Mg", "quadrupole_coupling_size_MHz": 2.14, "highest_NQR_line_MHz": 0.569}, "Ga": {"Vzz_1e21_V_per_m2": 5.28, "asymmetry": 0.38, "Vzz_axis": "at 72° to its shortest bond (to Se)", "isotope": "69Ga", "quadrupole_coupling_size_MHz": 21.8, "highest_NQR_line_MHz": 11.2}, "Se1": {"Vzz_1e21_V_per_m2": 21.9, "asymmetry": 0.34}, "Se2": {"Vzz_1e21_V_per_m2": 6.59, "asymmetry": 0.85}, "Se3": {"Vzz_1e21_V_per_m2": 10.3, "asymmetry": 0.61}, "Se4": {"Vzz_1e21_V_per_m2": -2.08, "asymmetry": 0.68}, "Se5": {"Vzz_1e21_V_per_m2": 13.0, "asymmetry": 0.11}}}, "ground_state": {"method": "r²SCAN+rVV10", "program": "dft", "energy_above_hull_meV_per_atom": 96, "magnetic_order": "none"}, "notes_on_the_results": {"notes": ["By Löwdin's projections, Ga's p orbital along the axis of Vzz holds 0.56 electrons, and the two across it 0.63 each on average. These counts move charge from anions to cations, so they compare only between sites with like neighbours, and to about 0.03 electron. In our tests an imbalance of under 0.2 electron followed the gradient poorly.", "At La1, La2, Mg, Se1, Se2, Se3, Se4 and Se5, a coarser mesh of k-points may change the gradient by up to a quarter, or by 0.04 × 10²¹ V/m² where it is small.", "Where the asymmetry is near 1, Vzz's sign and axis say little."]}, "run_times": {"this_property": ["r²SCAN+rVV10 single point with electric field gradients, 2 runs (18 atoms): 38 s (192 k-points) and 65 s (450 k-points) on 16 vCPUs (AMD EPYC).", "r²SCAN+rVV10 single point (18 atoms, 192 k-points): 41 s on 16 vCPUs (AMD EPYC).", "Together these used 38 vCPU-minutes."]}}